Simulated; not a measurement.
{"formula": "HfTa5Mo4", "space_group": "P4/mmm", "property": "electric field gradients and quadrupole couplings", "method": {"name": "r²SCAN", "program": "dft", "known_error": "In our tests on 74 crystals, 83 quadrupole couplings of various elements lay typically 10% from the measured ones, and within 25% four times in five, though small ones can be far off."}, "notes": ["The gradients are for atoms at rest. Vzz is the tensor's principal value of largest size. A coupling is the size of eQVzz/h, for the isotope's tabulated quadrupole moment Q (Stone, IAEA, INDC(NDS)-0833, 2021). A site's number counts its element's sites in the structure's order.", "Spin–orbit coupling is left out, which can move the gradients at and beside Hf and Ta. In our tests it moved some heavy elements' by next to nothing, and Bi's in Bi₂Se₃ by over half."], "caution": "Some of these results are doubtful; see the notes after them.", "structure": {"cell": {"a": 3.237, "c": 16.526}, "sites": [["Hf", "1a", 0, 0, 0], ["Ta", "1d", 0.5, 0.5, 0.5], ["Ta", "2h", 0.5, 0.5, 0.1174], ["Ta", "2h", 0.5, 0.5, 0.3068], ["Mo", "2g", 0, 0, 0.2078], ["Mo", "2g", 0, 0, 0.4034]], "relaxed_in": "r²SCAN", "starting_structure": "a calculated one from the Alexandria database"}, "values": {"sites": {"Hf": {"Vzz_1e21_V_per_m2": -3.38, "asymmetry": 0.0, "Vzz_axis": "along c", "isotope": "177Hf", "quadrupole_coupling_size_MHz": 276, "highest_NQR_line_MHz": 59.1}, "Ta1": {"Vzz_1e21_V_per_m2": null}, "Ta2": {"Vzz_1e21_V_per_m2": 11.3, "asymmetry": 0.0, "isotope": "181Ta", "quadrupole_coupling_size_MHz": 865, "highest_NQR_line_MHz": 185}, "Ta3": {"Vzz_1e21_V_per_m2": -4.81, "asymmetry": 0.0, "isotope": "181Ta", "quadrupole_coupling_size_MHz": 369, "highest_NQR_line_MHz": 79.0}, "Mo1": {"Vzz_1e21_V_per_m2": 1.3, "asymmetry": 0.0, "isotope": "95Mo", "quadrupole_coupling_size_MHz": 0.691, "highest_NQR_line_MHz": 0.207}, "Mo2": {"Vzz_1e21_V_per_m2": -0.07, "asymmetry": 0.0, "isotope": "95Mo", "quadrupole_coupling_size_MHz": 0.038, "highest_NQR_line_MHz": 0.011}}}, "ground_state": {"method": "r²SCAN", "program": "dft", "energy_above_hull_meV_per_atom": 41, "magnetic_order": "none"}, "notes_on_the_results": {"notes": ["In 10²¹ V/m², Vzz comes out as −0.13 (asymmetry 0.00) at Ta1. That isn't given as a value, since it changes much with the k-points.", "At Ta2, Ta3, Mo1 and Mo2, a coarser mesh of k-points may change the gradient by up to a quarter, or by 0.04 × 10²¹ V/m² where it is small."]}, "run_times": {"this_property": ["r²SCAN single point with electric field gradients, 2 runs (10 atoms): 13 s (1,176 k-points) and 21 s (2,352 k-points) on 16 vCPUs (AMD EPYC)."]}}